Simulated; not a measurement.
{"formula": "TmZnGa", "space_group": "P6_3/mmc", "property": "optical response and colour of a metal", "method": {"name": "r²SCAN", "program": "our DFT code", "known_error": "In our tests on 21 metals, its reflectance near 633 nm missed the measured one by 4 percentage points in the median, but by 19 to 28 in copper, TiN and AuAl₂, and in an earlier test by 38 in VN."}, "notes": ["The spectrum is that of independent particles, without local fields or spin–orbit coupling. The free electrons' damping isn't calculated, but taken as 0.1 eV. The transitions between bands are smeared by 0.1 eV, and their lifetimes, which would smooth peaks and dips, are left out.", "A reflectance is a flat surface's at normal incidence, and the colour is that of its mirror reflection in daylight. They and ε are means over polarisations. The film is free-standing and has that mean ε, and the sunlight is AM1.5G. The sphere is far smaller than the wavelength, and a value for a range is a mean over photon energy. The dip is the lowest clear local minimum from 390 to 750 nm, and its place is only rough.", "The 4f electrons of Tm are held in the core, so every transition from or to them is missing.", "The lowest plasmon is taken as the first energy at which ε₁ rises through zero with an ε₂ under 2, or under 5 if that zero is sharp. The strongest peak of energy loss can lie far higher. Over 8 eV ε₁ often grazes zero, so the plasmon can be many eV wide, and another zero could have counted. Its energy hasn't been tested against measurement.", "The remaining notes are on the crystal's structure and ground state.", "A real form can lie above another if it is made at high pressure or temperature. DFT can also misrank two forms, as r²SCAN puts rutile above anatase, and hcp Co above bcc.", "Tm is calculated as trivalent, with its 4f electrons held in the core, so their moment and levels are left out. Its PAW file is pslibrary's, regenerated with an added f projector that was set by agreement with VASP."], "caution": "The crystal's structure or ground state is in some doubt; see the notes after the results.", "structure": {"cell": {"a": 4.314, "c": 7.13}, "sites": [["Tm", "2a", 0, 0, 0], ["Zn", "2c", "1/3", "2/3", 0.25], ["Ga", "2d", "1/3", "2/3", 0.75]], "relaxed_in": "r²SCAN", "starting_structure": "a calculated one from the Materials Project"}, "values": {"unscreened_plasma_energy_of_free_electrons_eV": 4.25, "least_unscreened_plasma_energy_over_polarisations_eV": 2.94, "polarisation_of_plasmon_and_onset": "across c", "lowest_plasmon_eV": 14.29, "interband_onset_eV": null, "reflectance_percent": {"450 nm": 39, "550 nm": 48, "633 nm": 60, "650 nm": 61}, "permittivity_at_633_nm": {"ε1": -6.8, "ε2": 14}, "dip_in_reflectance": {"wavelength_nm": 470, "reflectance_percent": 38}, "interband_ε2": {"0.5 eV": 136, "0.75 eV": 37, "1 eV": 17, "1.25 eV": 20, "1.5 eV": 23, "2 eV": 13, "3 eV": 11, "5 eV": 10}, "plasmonic_quality_−ε1/ε2_at_633_nm": 0.47, "colour_CIELAB": {"L*": 76, "a*": 6, "b*": 12, "C*": 13}, "sunlight_absorbed_by_an_opaque_piece_percent": 42, "daylight_through_a_10_nm_film_percent": 38, "width_of_hyperbolic_range_eV": 0.08, "absorption_of_a_small_sphere_in_water_um2_per_um3": {"400 to 700 nm": 20, "700 to 1350 nm": 6.0}, "mean_interband_ε2_from_800_to_2500_nm": 37}, "ground_state": {"method": "r²SCAN", "program": "our DFT code", "energy_above_hull_meV_per_atom": 34, "magnetic_order_without_4f_moments": "none"}, "notes_on_the_results": {"notes": ["The free electrons' plasma energy is 4.25 eV (4.8 across c and 2.9 along c). The plasmon is given for light polarised across c, where the crystal conducts best. That polarisation's ε₁ first rises through zero at 1.08 eV, but with an ε₂ of 12 that is too damped to count as a plasmon. The lowest zero that is sharp, or has little loss, is the plasmon at 14.29 eV.", "Up to 8 eV, the mean ε₂ of the transitions between bands has local peaks of 139 at 0.5 eV, 23 at 1.5 eV and 16 at 4.3 eV. For light polarised across c, the ε₂ of the transitions between bands is already over 1 at 0.3 eV, the lowest energy that is looked at, so no onset is given. A clear window, in which it stays under 1 just above the plasmon, is looked for only where the plasmon lies under 5 eV.", "Between 0.5 and 5 eV, a small sphere of it in water absorbs with its most prominent peak at 2.37 eV, where its cross-section for each volume is 24 μm² per μm³ and ε is −0.21 + 8.6i for the polarisation that absorbs most. By 5 eV that cross-section has risen further, to 54. The sphere's plasmon needs ε₁ near −3.5 and a small ε₂.", "From 0.3 eV, the lowest energy that is looked at, to 0.38 eV the crystal is hyperbolic: ε₁ is negative for one polarisation and positive for another, and in both larger in size than ε₂. The loss matters least at 0.30 eV, where ε is −189 + 137i across c and 140 + 89i along c. Its upper end is set by the positive ε₁, and just beyond it ε is 191 + 193i along c.", "The remaining notes are on the crystal's structure and ground state.", "The crystal lies 34 meV per atom above another structure of this formula, one built by analogy with a form of ErZnGa, in space group P6_3mc."]}, "run_times": {"this_property": ["Our DFT code, r²SCAN single point with independent-particle optics (6 atoms, 600 k-points, 44 empty bands): 10 min on 4 vCPUs (AMD EPYC)."]}}